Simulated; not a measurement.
{"formula": "Ca2SnSe3", "space_group": "P-3m1", "property": "surface energy and band edges", "of": {"face": "(1 0 -1 2)", "termination": "Ca2SnSe3, with Ca2SnSe3 at 2.98 Å beneath it as cut"}, "method": {"name": "r²SCAN+rVV10 on a slab, with HSE06 for the band edges that are marked so", "program": "dft", "known_error": "In our tests on ten faces, ionisation energies were on average 0.4 eV off in HSE06 and 0.8 in r²SCAN, and up to 1.1 and 1.7 too low (MgO), and seven faces' affinities 0.3 and 0.4 eV off on average, and up to 0.9 and 1.2; the surface energy is untested."}, "notes": ["The cut breaks 7.5 Ca–Se (2.96 Å) and 3.8 Sn–Se (3.02 Å) bonds per nm², for the two new faces together.", "The slab is bare and stoichiometric. A learned potential (PET-OMat) chose its cut and starting positions, from which r²SCAN+rVV10 relaxed it, with its middle held. A reconstruction may have been missed.", "The values leave out spin–orbit coupling.", "The remaining notes are on the crystal's structure and ground state.", "The gap in r²SCAN+rVV10 is typically 20 to 30% too narrow, by our tests."], "values": {"surface_energy_J_per_m2": 0.46, "ionisation_energy_eV": 4.04, "electron_affinity_eV": 2.43, "ionisation_energy_hse06_eV": 4.19, "electron_affinity_hse06_eV": 2.34, "gap_at_face_eV": 1.61, "tensile_surface_stress_averaged_over_directions_N_per_m": 0.6, "outer_atoms_move_out_from_slab_middle_A": {"Se": 0.0, "Ca": -0.09, "Sn": -0.07}}, "structure": {"cell": {"a": 4.199, "c": 10.391}, "sites": [["Ca", "2d", "1/3", "2/3", 0.3366], ["Sn", "1a", 0, 0, 0], ["Se", "1b", 0, 0, 0.5], ["Se", "2d", "1/3", "2/3", 0.8265]], "relaxed_in": "r²SCAN+rVV10", "starting_structure": "a calculated one from the Open Quantum Materials Database", "slab": {"atoms": 42, "thickness_A": 20.9, "surface_cell": {"a": 4.2, "b": 12.68, "gamma": 90.0}}}, "ground_state": {"method": "r²SCAN+rVV10", "program": "dft", "energy_above_hull_meV_per_atom": 48, "magnetic_order": "none"}, "run_times": {"this_property": ["The learned potential PET-OMat, first guess at the structure, which DFT may not use (6 atoms): 10 s on 4 vCPUs (AMD EPYC).", "The learned potential PET-OMat, screening and relaxations of candidate slabs, 3 runs (at most 128 atoms): from 27 s (1 face) to 2.6 min (14 faces) on 16 vCPUs (AMD EPYC), summing to 3.8 min.", "r²SCAN+rVV10 relaxation in a fixed cell, 6 runs (cell with vacuum): from 23 s (24 atoms, 12 k-points, 5 steps) to 1.7 min (60 atoms, 4 k-points, 5 steps) on 16 vCPUs (Intel Xeon), summing to 5.8 min.", "r²SCAN+rVV10 single point, 7 runs (cell with vacuum): from 14 s (24 atoms, 15 k-points) to 2.3 min (84 atoms, 6 k-points) on 16 vCPUs (Intel Xeon), summing to 5.6 min.", "r²SCAN+rVV10 single point, 5 runs: from 10 s (6 atoms, 90 k-points) to 43 s (30 atoms, 3 k-points, cell with vacuum) on 4 vCPUs (Intel Xeon), summing to 2.0 min.", "r²SCAN+rVV10 single point with band energies, 3 runs (cell with vacuum): from 56 s (42 atoms, 10 k-points, bands at 21 k-points) to 4.9 min (84 atoms, 6 k-points, bands at 17 k-points) on 16 vCPUs (Intel Xeon), summing to 7.2 min.", "r²SCAN+rVV10 single point with band energies, 2 runs (6 atoms, bands at 1 k-point): 4 s (50 k-points) and 5 s (72 k-points) on 4 vCPUs (Intel Xeon).", "HSE06 single point, 4 runs: from 10 s (6 atoms, 72 k-points) to 6.5 min (60 atoms, 4 k-points, cell with vacuum) on 16 vCPUs, summing to 8.1 min.", "Together these used 8.3 vCPU-hours.", "These runs were for 3 cuts of its faces together."]}}